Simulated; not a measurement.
{"formula": "KH2PO4", "space_group": "P-1", "property": "orbital make-up of the electronic states", "method": {"name": "r²SCAN, with Löwdin's projections of the states", "program": "our DFT code", "known_error": "In our tests on 61 crystals, our DFT code and VASP agreed within 0.05 eV on a centre and 1 point on a share nine times in ten, but another choice of orbitals often changes a share by 10 to 60% of itself, and typically moves a centre by 0.1 eV, or by 0.3 for an early metal's d and 0.7 for a metal's p."}, "notes": ["Our DFT code projects the states on free atoms' orbitals, made orthogonal by Löwdin's method, and our own script averages over energy, so counts and shares are approximate.", "A shell's centre is the mean energy of the middle 80% of its filled states, over all its element's atoms, and its marks are the means around their 10% and 90% points. Its count includes its share of the bonds, so a formally empty shell has one too.", "What a shell has below the lowest energy that is counted, as in the 2s bands of N, O and F, is left out, so its count can be short.", "Energies are from the valence-band top, and states are counted down to −12 eV, or −17 for K 3p. A shell may have gaps between its marks, so its centre is a mean and needn't be a level. Weight in a distant band can pull a mark far out, and the centre too.", "The shares of the highest filled and the lowest empty state are means over any states that are degenerate with them. Those within 0.3 eV can differ, since a flatter band nearby can outweigh that state.", "The remaining notes are on the crystal's structure and ground state.", "The gap in r²SCAN is typically 20 to 30% too narrow, by our tests."], "caution": "Some of these results are doubtful; see the notes after them.", "values": {"filled_shells": {"K 3p": {"electrons_per_atom": 6.0, "centre_eV": -10.77, "lower_mark_eV": -10.9, "upper_mark_eV": -10.7}, "H 1s": {"electrons_per_atom": 0.4, "centre_eV": -7.63, "lower_mark_eV": -9.3, "upper_mark_eV": -4.0}, "P 3p": {"electrons_per_atom": 1.1, "centre_eV": -5.11, "lower_mark_eV": -7.9, "upper_mark_eV": -2.4}, "O 2p": {"electrons_per_atom": 5.1, "centre_eV": -2.8, "lower_mark_eV": -7.3, "upper_mark_eV": -0.5}}, "shares_within_0.3_eV_of_the_valence_band_top_percent": {"O 2p": 97, "P 3p": 1, "the rest": 2}, "shares_within_0.3_eV_of_the_conduction_band_bottom_percent": {"H 1s": 7, "O 2p": 2, "the rest": 91}, "shares_of_the_highest_filled_state_percent": {"O 2p": 98, "the rest": 1}, "shares_of_the_lowest_empty_state_percent": {"H 1s": 6, "O 2p": 1, "the rest": 92}}, "structure": {"cell": {"a": 7.127, "b": 7.342, "c": 7.441, "alpha": 88.03, "beta": 86.87, "gamma": 87.86}, "sites": [["K", "2i", 0.0704, 0.3204, 0.6922], ["K", "2i", 0.3576, 0.252, 0.2044], ["H", "1a", 0, 0, 0], ["H", "1h", 0.5, 0.5, 0.5], ["H", "2i", 0.2715, 0.6287, 0.0058], ["H", "2i", 0.2812, 0.9161, 0.5165], ["H", "2i", 0.3535, 0.066, 0.7987], ["P", "2i", 0.1153, 0.7762, 0.7939], ["P", "2i", 0.4263, 0.7464, 0.3036], ["O", "2i", 0.0072, 0.6909, 0.6539], ["O", "2i", 0.0108, 0.1545, 0.0449], ["O", "2i", 0.239, 0.9311, 0.7147], ["O", "2i", 0.2529, 0.6201, 0.8735], ["O", "2i", 0.3052, 0.6192, 0.2126], ["O", "2i", 0.3111, 0.9159, 0.3796], ["O", "2i", 0.4324, 0.1684, 0.8433], ["O", "2i", 0.4635, 0.3455, 0.5441]], "relaxed_in": "r²SCAN", "starting_structure": "a calculated one from the Materials Project"}, "ground_state": {"method": "r²SCAN", "program": "our DFT code", "energy_above_hull_meV_per_atom": 7, "magnetic_order": "none"}, "notes_on_the_results": {"notes": ["The highest energy at which K 3p holds most of the states is −10.63 eV, and the next band begins 1.05 eV above that.", "The rest of the states lies in shells that aren't named, such as most elements' outer s, or in no orbital, as between the atoms. At the conduction-band bottom it is so large that the named shells are a poor description. Most metals' empty p shells aren't projected on, so their neighbours' counts and shares take in part of that weight.", "The remaining notes are on the crystal's structure and ground state.", "The crystal lies 7 meV per atom above another structure of this formula, a measured one (COD 1008175) in space group Fdd2."]}, "run_times": {"this_property": ["Our DFT code, r²SCAN single point with density of states (32 atoms, 4×4×4 k-mesh, 8×8×8 k-mesh for the density of states): 89 s on 16 vCPUs (AMD EPYC)."]}}